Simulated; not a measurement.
{"formula": "La4O4S3", "space_group": "Amm2", "property": "effective masses", "method": {"name": "r²SCAN without spin–orbit coupling or phonons, as the bare bands' conductivity masses, averaged over each edge's carriers at 300 K", "program": "The DFT code and BoltzTraP2 26.3.1", "known_error": "In our tests against HSE06 with spin–orbit coupling, r²SCAN's mean masses were 8% off for the electrons of 12 semiconductors and 13% off for the holes of nine, which were mostly too light."}, "notes": ["A carrier's mass is the harmonic mean over directions.", "The distance to the next band is the least at one k-point, among the states within 0.1 eV of the edge.", "Coordinates of k are in the reciprocal axes of the conventional cell.", "The remaining notes are on the crystal's structure and ground state.", "The gap in r²SCAN is typically 20 to 30% too narrow, by our tests."], "structure": {"cell": {"a": 8.478, "b": 4.038, "c": 12.91}, "sites": [["La", "2a", 0, 0, 0], ["La", "2b", 0.5, 0, 0.0188], ["La", "4c", 0.2349, 0, 0.6938], ["O", "2a", 0, 0, 0.5921], ["O", "2b", 0.5, 0, 0.6209], ["O", "4c", 0.2435, 0, 0.0922], ["S", "2a", 0, 0, 0.3158], ["S", "4c", 0.3732, 0, 0.3573]], "relaxed_in": "r²SCAN", "starting_structure": "a calculated one, made by putting other elements into a structure from the Materials Project or the Crystallography Open Database and relaxing it with the learned potential PET-OMat"}, "values": {"electron_mass_mₑ": 0.53, "electron_masses_by_direction_mₑ": {"along a": 0.21, "along b": 1.8, "along c": 2.9}, "electron_density_of_states_mass_mₑ": 0.94, "effective_density_of_conduction_states_at_300_K_per_cm3": 2.3e+19, "conduction_bottom_at": "zone-boundary point k = (0.5, 0, 0)", "distance_to_the_next_conduction_band_eV": 0.57, "hole_mass_mₑ": 1.8, "hole_masses_by_direction_mₑ": {"along b": 0.84, "along c": 4.4, "along a": 4.6}, "hole_density_of_states_mass_mₑ": 2.4, "effective_density_of_valence_states_at_300_K_per_cm3": 9.5e+19, "valence_top_at": "zone-boundary point k = (0.5, 0, 0)", "distance_to_the_next_valence_band_eV": 0.16}, "ground_state": {"method": "r²SCAN", "program": "dft", "energy_above_hull_meV_per_atom": 1, "magnetic_order": "none"}, "run_times": {"this_property": ["r²SCAN single point with band energies, 2 runs (11 atoms, 48 k-points): 21 s (bands at 56 k-points) and 27 s (bands at 76 k-points) on 4 vCPUs (AMD EPYC).", "r²SCAN single point with band energies, 4 runs (11 atoms, 48 k-points): from 13 s (bands at 249 k-points) to 23 s (bands at 189 k-points) on 16 vCPUs (AMD EPYC), summing to 69 s.", "BoltzTraP2, band interpolation and Boltzmann transport (11 atoms, 5 bands, 534 irreducible k-points): 25 s on 4 vCPUs (AMD EPYC).", "Together these used 23 vCPU-minutes."]}}